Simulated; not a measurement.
{"formula": "Sc2Zr3Ru2", "space_group": "C2/m", "property": "orbital make-up of the electronic states", "method": {"name": "r²SCAN, with Löwdin's projections of the states", "program": "our DFT code", "known_error": "In our tests on 61 crystals, our DFT code and VASP agreed within 0.05 eV on a centre and 1 point on a share nine times in ten, but another choice of orbitals often changes a share by 10 to 60% of itself, and typically moves a centre by 0.1 eV, or by 0.3 for an early metal's d and 0.7 for a metal's p."}, "notes": ["Our DFT code projects the states on free atoms' orbitals, made orthogonal by Löwdin's method, and our own script averages over energy, so counts and shares are approximate.", "A shell's centre is the mean energy of the middle 80% of its filled states, over all its element's atoms, and its marks are the means around their 10% and 90% points. Its count includes its share of the bonds, so a formally empty shell has one too.", "Energies are from the Fermi level, and states are counted down to −12 eV, or −17 for Sc 3d and Zr 4d. A shell may have gaps between its marks, so its centre is a mean and needn't be a level. Weight in a distant band can pull a mark far out, and the centre too.", "Densities of states are of both spins, and are converged to about 5%, except beside narrow peaks and in dips. Those at the Fermi level are averaged over about 0.1 eV, so beside a steep edge they take in its tail.", "The rest of the states lies in shells that aren't named, such as most elements' outer s, or in no orbital, as between the atoms. Most metals' empty p shells aren't projected on, so their neighbours' counts and shares take in part of that weight.", "The d shell of Sc is wide enough to take in part of the neighbours' states, so its weight in the filled states and at the Fermi level can be too high."], "values": {"filled_shells": {"Sc 3d": {"electrons_per_atom": 1.7, "centre_eV": -1.5, "lower_mark_eV": -3.3, "upper_mark_eV": -0.2}, "Zr 4d": {"electrons_per_atom": 3.0, "centre_eV": -2.05, "lower_mark_eV": -3.6, "upper_mark_eV": -0.3}, "Ru 4d": {"electrons_per_atom": 7.4, "centre_eV": -2.66, "lower_mark_eV": -3.6, "upper_mark_eV": -1.5}}, "states_at_the_fermi_level_per_eV_per_atom": 0.97, "mean_states_per_eV_per_atom_in_ranges_from_the_fermi_level": {"−1.5 to 0 eV": 0.78, "−0.3 to 0 eV": 0.86, "0 to 0.3 eV": 1.05, "0 to 1.5 eV": 1.1}, "shares_at_the_fermi_level_percent": {"Zr 4d": 41, "Sc 3d": 32, "Ru 4d": 11, "the rest": 15}, "states_at_the_fermi_level_per_eV_per_atom_of_its_element": {"Sc 3d": 1.1, "Zr 4d": 0.92, "Ru 4d": 0.39}}, "structure": {"cell": {"a": 11.312, "b": 3.384, "c": 8.51, "beta": 116.85}, "sites": [["Sc", "4i", 0.3457, 0, 0.1851], ["Zr", "2a", 0, 0, 0], ["Zr", "4i", 0.1143, 0, 0.4383], ["Ru", "4i", 0.3208, 0, 0.756]], "relaxed_in": "r²SCAN", "starting_structure": "a calculated one from the Alexandria database"}, "ground_state": {"method": "r²SCAN", "program": "our DFT code", "energy_above_hull_meV_per_atom": 77, "magnetic_order": "none"}, "notes_on_the_results": {"notes": ["Within 1.5 eV of the Fermi level the density of states, per eV and atom and averaged over about 0.1 eV, is highest (1.35) at +1.40 eV. Within 1.5 eV of the Fermi level it is lowest (0.61) at −0.70 eV."]}, "run_times": {"this_property": ["Our DFT code, r²SCAN single point with density of states (7 atoms, 11×11×11 k-mesh, 21×21×21 k-mesh for the density of states): 92 s on 16 vCPUs (AMD EPYC)."]}}